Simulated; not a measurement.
{"formula": "Zn2VO4", "space_group": "C2/m", "property": "Bader charges", "method": {"name": "r²SCAN+U (U = 1 eV on V), with Bader's analysis of the density", "program": "our DFT code", "known_error": "In our tests on over 100 crystals, our DFT code's and VASP's mean charges of an element differed by 0.01 e in the median, and by about 0.3 e at most, in perchlorates, where our DFT code's match a calculation with all the electrons."}, "notes": ["A Bader charge is not an oxidation state: in a salt it's usually smaller, and in an alloy it also counts how the atoms share the space.", "Our own script averages the atoms' charges, and gives any maximum of the density on a bond between two like atoms of a non-metal or metalloid to those atoms.", "The remaining notes are on the crystal's structure and ground state.", "r²SCAN+U can choose the wrong magnetic order, or give one to a crystal that really has none.", "A U can give moments to a compound with one d electron that really has none, as it does the metal SrVO₃, and VO₂, whose ions really pair."], "caution": "The crystal's structure or ground state is in some doubt; see the notes after the results.", "values": {"mean_charges_e": {"Zn": 1.34, "V": 2.22, "O": -1.23}, "mean_basin_volumes_Å3": {"Zn": 9.6, "V": 7.0, "O": 11.7}}, "structure": {"cell": {"a": 10.351, "b": 3.064, "c": 5.082, "beta": 114.78}, "sites": [["Zn", "4i", 0.3168, 0, 0.3391], ["V", "2a", 0, 0, 0], ["O", "4i", 0.1265, 0, 0.3917], ["O", "4i", 0.3902, 0, 0.0557]], "relaxed_in": "r²SCAN+U (U = 1 eV on V)", "starting_structure": "a calculated one from the Alexandria database"}, "ground_state": {"method": "r²SCAN+U", "program": "our DFT code", "energy_above_hull_meV_per_atom": 73, "magnetic_order": "ferromagnetic"}, "notes_on_the_results": {"notes": ["The remaining notes are on the crystal's structure and ground state.", "The crystal's relaxation moved far from the starting structure.", "Another structure of this formula, one from the Materials Project in space group Imma, lies 52 meV per atom below the crystal."]}, "run_times": {"this_property": ["Our DFT code, r²SCAN+U single point with Bader charges (7 atoms, 576 k-points, spin-polarised): 58 s on 4 vCPUs (AMD EPYC)."]}}